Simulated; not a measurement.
{"formula": "NiNb2O6", "space_group": "Pbcn", "property": "the band gap in LAK, TASK, mTASK or HLE17, semilocal stand-ins for a hybrid", "method": {"name": "a meta-GGA made for gaps, starting from the crystal as relaxed in r²SCAN+U (U = 2.4 eV on Ni)", "program": "VASP 6.6.1", "settings": {"functional": "TASK"}, "run_in": "TASK", "in_general": "Each meta-GGA is self-consistent on the ground state's structure and magnetic order, without spin–orbit coupling. Against measured gaps, our mean signed errors for s–p semiconductors and for insulators over 4.5 eV were: TASK +0.1 and −0.5 eV, mTASK +0.4 and +0.5, LAK −0.2 and −2.4, HLE17 −0.3 and −1.7, and r²SCAN −0.6 and −2.5. All were low for oxides with empty d shells, and TASK averaged −0.7 in oxides and fluorides. VASP gives the levels, and our own scripts find the band edges. Any check in GPAW calls Libxc through a wrapper of our own for LAK and HLE17, and makes some of its PAW files afresh."}, "structure": {"cell": {"a": 14.085, "b": 5.701, "c": 5.021}, "sites": [["Ni", "4c", 0, 0.1546, 0.25], ["Nb", "8d", 0.1589, 0.3173, 0.7456], ["O", "8d", 0.0787, 0.1155, 0.9109], ["O", "8d", 0.0945, 0.3929, 0.4214], ["O", "8d", 0.2442, 0.3763, 0.0751]], "relaxed_in": "r²SCAN+U (U = 2.4 eV on Ni)", "starting_structure": "a measured one from the Crystallography Open Database"}, "values": {"band_gap_in_TASK_in_eV": 2.26, "excess_of_the_least_direct_gap_over_the_band_gap_in_TASK_in_eV": 0}, "notes_on_the_results": {"notes": ["Band gap in TASK, by VASP, on the structure and in the magnetic order that r²SCAN+U gave: 2.26 eV, direct, at a point near k = (0, 0, 0.17). Both edges belong to the minority spin. Here k is in the reciprocal axes of the conventional cell.", "Band gap in r²SCAN+U itself, by our DFT code in the ground state: 3.16 eV, from the top of the valence bands at a point near k = (0, 0.2, 0.28) in the majority spin to the bottom of the conduction bands at a point near k = (0, 0, 0.17) in the other.", "Moments within atomic spheres in TASK: Ni 1.70 μB (r²SCAN+U has 1.70)."]}, "run_times": {"this_calculation": ["VASP, TASK ground state and band-edge search, including its r²SCAN start (36 atoms, 24 k-points, spin-polarised): 64 min on 16 vCPUs (Intel Xeon)."]}}